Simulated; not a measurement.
{"formula": "BaSrAuBi", "space_group": "F-43m", "property": "phonon spectrum", "method": {"name": "harmonic phonons by finite displacements in r²SCAN+rVV10", "program": "The DFT code for the forces and phonopy 4.13 for the interpolation, with our own scripts for the force constants and sums", "known_error": "In our tests of r²SCAN on insulators without moments, the highest optical frequency at Γ, without any longitudinal shift, was typically 1.3% from the measured one (91 crystals) and the entropy at 298 K 1.2% (62), with nine in ten within about 6 and 4%, but one soft polar mode was 30% too low."}, "notes": ["The force constants are from frozen waves at 6 distinct wavevectors, on a superlattice that is at least 16 Å across.", "The LO–TO splitting is from Born charges and ε∞ found by perturbation theory with r²SCAN.", "The optical frequencies at Γ are without the shift of the longitudinal modes.", "The sums over the modes are given whether or not the crystal survives to each temperature, and leave out anharmonicity and thermal expansion.", "An instability between the calculated wavevectors could be missed, as could a weak one to a uniform strain.", "The Debye temperature is that of a Debye spectrum with the same mean frequency, and can lie far from the usual one, which rests on the sound waves.", "The dispersion's lines are in the reciprocal axes of the conventional cell, and run from Γ up to the wave that doubles the primitive cell. A point with * is interpolated, which is least sure for the lowest branches, and can make a real mode imaginary. At ζ = 0 the longitudinal modes have their shift for that direction.", "The vibrations are calculated without spin–orbit coupling, which can shift them with such heavy atoms.", "The remaining notes are on the crystal's structure and ground state.", "Without spin–orbit coupling, the gap in r²SCAN+rVV10 of a compound of Pb, Bi or Po can be far wider than the real one, as it is in PbTe and Bi₂Te₃.", "With spin–orbit coupling a gap in r²SCAN+rVV10 is usually too narrow, so it needn't be nearer the real one than the gap without."], "values": {"has_imaginary_modes": false, "highest_frequency_cm-1": 130, "optical_frequencies_at_gamma_cm-1": [39, 39, 39, 93, 93, 93, 102, 102, 102], "highest_longitudinal_frequency_at_gamma_cm-1": 115, "frequencies_at_zone_boundary_cm-1": {"L": [29, 29, 34, 49, 49, 74, 83, 83, 88, 96, 106, 106], "X": [32, 32, 35, 42, 42, 57, 67, 67, 76, 114, 114, 130]}, "dispersion_cm-1": {"(ζ, 0, 0)": {"ζ = 0": [0, 0, 0, 39, 39, 40, 93, 93, 102, 102, 102, 115], "ζ = 1/4*": [13, 13, 26, 40, 40, 44, 87, 87, 97, 107, 107, 118], "ζ = 1/2": [24, 24, 33, 41, 41, 62, 77, 77, 83, 111, 111, 122], "ζ = 3/4*": [30, 30, 34, 42, 42, 66, 70, 70, 73, 113, 113, 127], "ζ = 1": [32, 32, 35, 42, 42, 57, 67, 67, 76, 114, 114, 130]}, "(ζ, ζ, 0)": {"ζ = 0": [0, 0, 0, 39, 39, 40, 93, 93, 102, 102, 102, 115], "ζ = 1/4*": [18, 21, 30, 40, 42, 49, 81, 97, 98, 99, 105, 116], "ζ = 1/2": [28, 29, 33, 44, 47, 66, 71, 86, 98, 102, 104, 110], "ζ = 3/4*": [31, 32, 34, 46, 51, 60, 63, 73, 87, 105, 111, 123], "ζ = 1": [32, 32, 35, 42, 42, 57, 67, 67, 76, 114, 114, 130]}, "(ζ, ζ, ζ)": {"ζ = 0": [0, 0, 0, 39, 39, 40, 93, 93, 102, 102, 102, 115], "ζ = 1/8*": [13, 13, 23, 40, 40, 42, 92, 92, 98, 103, 103, 116], "ζ = 1/4*": [23, 23, 32, 42, 42, 53, 89, 89, 93, 105, 105, 112], "ζ = 3/8*": [28, 28, 34, 46, 46, 66, 85, 85, 92, 101, 105, 105], "ζ = 1/2": [29, 29, 34, 49, 49, 74, 83, 83, 88, 96, 106, 106]}}, "density_of_states": {"bin_width_cm-1": 10, "percent_of_modes": [0, 1, 10, 15, 16, 3, 10, 8, 7, 7, 14, 8, 3]}, "mean_frequency_cm-1": 68, "mean_frequency_by_element_cm-1": {"Ba": 82, "Sr": 89, "Au": 32, "Bi": 68}, "debye_temperature_of_the_mean_frequency_K": 130, "widest_gap_cm-1": 0, "zero_point_energy_meV_per_atom": 12.6, "vibrational_free_energy_meV_per_atom": {"50 K": 9, "100 K": -3, "200 K": -43, "298 K": -95, "600 K": -300, "1000 K": -633}, "vibrational_entropy_J_per_K_mol_atoms": {"50 K": 15.4, "100 K": 29.7, "200 K": 46.2, "298 K": 56.0, "600 K": 73.3, "1000 K": 86.0}, "isochoric_heat_capacity_J_per_K_mol_atoms": {"50 K": 18.0, "100 K": 22.8, "200 K": 24.4, "298 K": 24.7, "600 K": 24.9, "1000 K": 24.9}, "isochoric_specific_heat_at_298_K_J_per_g_K": 0.156, "mean_on_site_force_constant_N_per_m": {"Ba": 59, "Sr": 44, "Au": 13, "Bi": 66}, "rms_displacement_along_one_axis_at_298_K_Å": {"Ba": 0.12, "Sr": 0.127, "Au": 0.197, "Bi": 0.116}, "rms_displacement_along_one_axis_at_0_K_Å": {"Ba": 0.042, "Sr": 0.049, "Au": 0.052, "Bi": 0.038}}, "structure": {"cell": {"a": 8.105}, "sites": [["Ba", "4a", 0, 0, 0], ["Sr", "4b", 0.5, 0.5, 0.5], ["Au", "4c", 0.25, 0.25, 0.25], ["Bi", "4d", 0.75, 0.75, 0.75]], "relaxed_in": "r²SCAN+rVV10", "starting_structure": "a calculated one from the Alexandria database"}, "ground_state": {"method": "r²SCAN+rVV10", "program": "dft", "energy_above_hull_meV_per_atom": 44, "magnetic_order": "none"}, "notes_on_the_results": {"notes": ["The zone's boundary is listed only where a wave doubles the cell. The softest mode there has 94% of its kinetic energy on Au, and moves the atoms mostly across the wavevector. Au moves furthest.", "The spectrum has no gap wider than 6 cm⁻¹."]}, "run_times": {"this_property": ["r²SCAN+rVV10 single point (4 atoms, 8×8×8 k-mesh): 12 s on 4 vCPUs (AMD EPYC).", "r²SCAN+rVV10 single point, 18 runs: from 12 s (4 atoms, 8×8×8 k-mesh) to 54 s (16 atoms, 128 k-points) on 16 vCPUs (AMD EPYC), summing to 9.2 min.", "r²SCAN DFPT permittivity and Born charges with their ground state (4 atoms, 6×6×6 k-mesh, 10×10×10 k-mesh for the density and further k-points of its own for the field's response): 73 s on 4 vCPUs (AMD EPYC).", "phonopy, phonon spectrum and thermal properties from given force constants (4 atoms): 2 s on 4 vCPUs (AMD EPYC).", "phonopy, phonon density of states from given force constants (4 atoms): 2 s on 4 vCPUs (AMD EPYC).", "phonopy, phonon dispersion from given force constants (4 atoms): 1 s on 4 vCPUs (AMD EPYC).", "Together these used 2.6 vCPU-hours."]}}